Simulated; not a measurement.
{"formula": "C10H12CdN4O4", "space_group": "P-1", "property": "point defect", "of": {"defect": "S on O's site", "site": ["O", "2i", 0.133, 0.2934, 0.8931]}, "method": {"name": "r²SCAN+rVV10 supercell at one k-point, searched from several starting structures in PBEsol, relaxed in VASP, given its energies by single points in our DFT code, corrected for its size, and set against HSE06's band edges", "program": "VASP 6.6.1 for the supercells' structures, with our DFT code for their energies, our DFT code for the band edges and the permittivity, and pydefect 0.10.1 for the correction", "known_error": "This sort of defect wasn't checked systematically, but donors' levels deeper than 0.1 eV were 0.4 eV from measured ones on average, and anion vacancies' 0.6 eV, and localised holes were up to 0.8 eV too deep; formation energies were 0.5 eV off for Schottky and Frenkel pairs, nearly all in halides, and a like calculation of neutral oxygen vacancies was 0.8 eV off. All those tests but the oxygen vacancies' had VASP's energies for the supercells, and not our DFT code's. The cells weren't relaxed again in our DFT code, which would usually change the energies only slightly. A capture's relaxation and emission peak are more sensitive to that."}, "notes": ["Charges from +2 to −2 were calculated, in a supercell of 93 atoms whose images lie 9.7 Å apart. There, at one mean-value k-point, away from Γ, VASP relaxed 16 defect structures with PBEsol, and then, with r²SCAN+rVV10, the best at each charge that the defect held. A relaxation stops, often at its first step in the second functional, once it is predicted to gain under 4 meV more in the first or 8 meV in the second, and that gain is counted. One that runs out of steps may have up to 50 meV left. The size correction (after Kumagai and Oba) uses a static permittivity of 3.1 to 4.7 by axis. Of two sites it is on the one that is lowest at a charge of 0, by 0.14 eV in PBEsol. Its other charges were started only there, and on another site its levels may differ.", "An electron that might trap itself beside it wasn't sought. Only the nearest neighbours are listed, so longer bonds may be left out. HSE06 often makes so wide a gap too narrow, by a few tenths of an eV or, in the widest, by over 2 eV, so levels may lie further from one edge or both than is given, and one just inside the true gap may be missed. The edges' error also passes into the formation energies of charged states, and of those with a shallow or localised carrier.", "The remaining notes are on the crystal's structure and ground state.", "The gap in r²SCAN+rVV10 is typically 20 to 30% too narrow, by our tests."], "caution": "Some of these results are doubtful; see the notes after them.", "values": {"host_band_gap_eV": 4.93, "stable_charges": [1, 0], "further_charges_may_be_stable": true, "transition_levels": [{"charges": "+1/0", "above_valence_band_eV": 1.1, "below_conduction_band_eV": 3.83, "kind": "hole localised at the defect"}], "formation_energy_with_fermi_level_at_valence_band_top_eV": {"+1": 0.61, "0": 1.72}, "formation_energy_with_fermi_level_in_mid_gap_eV": 1.72, "growth_for_these_energies": {"chemical_potentials_from_elements_at_0_K_eV": {"S": -1.5, "O": -2.56}, "in_equilibrium_with": ["the phases into which the crystal would decompose, in its place", "elemental C", "solid CdO from the Materials Project", "solid NH₄CH₂O₂N from the Materials Project", "solid CdS from the Materials Project", "solid Cd(OH)₂ from the Materials Project"]}, "unpaired_electrons": {"+1": 1, "0": 0}, "capture_of_a_carrier": {"charge_before": 1, "captures": "electron", "zero_phonon_line_eV": 3.83, "relaxation_energy_eV": 0.77, "mean_phonon_energy_meV": 82, "huang_rhys_factor": null, "classical_barrier_to_nonradiative_capture_eV": 3.01, "emission_peak_if_radiative_eV": 3.05, "emission_width_at_300_K_eV": 0.62}}, "structure": {"cell": {"a": 5.011, "b": 6.731, "c": 10.36, "alpha": 74.21, "beta": 84.81, "gamma": 68.72}, "sites": [["Cd", "1a", 0, 0, 0], ["C", "2i", 0.0427, 0.0159, 0.4304], ["C", "2i", 0.0324, 0.0615, 0.669], ["C", "2i", 0.2157, 0.133, 0.3636], ["C", "2i", 0.3647, 0.319, 0.9058], ["C", "2i", 0.456, 0.4723, 0.7907], ["O", "2i", 0.133, 0.2934, 0.8931], ["O", "2i", 0.4786, 0.7725, 0.9891], ["N", "2i", 0.0842, 0.0047, 0.2141], ["N", "2i", 0.2334, 0.1225, 0.2355], ["H", "2i", 0.1632, 0.1607, 0.6626], ["H", "2i", 0.3289, 0.6403, 0.7959], ["H", "2i", 0.3246, 0.2211, 0.3983], ["H", "2i", 0.3483, 0.1813, 0.1542], ["H", "2i", 0.3183, 0.5534, 0.2013], ["H", "2i", 0.5922, 0.5469, 0.3049]], "relaxed_in": "r²SCAN+rVV10", "starting_structure": "a measured one from the Crystallography Open Database"}, "ground_state": {"method": "r²SCAN+rVV10", "program": "our DFT code", "energy_above_hull_meV_per_atom": 179, "magnetic_order": "none"}, "notes_on_the_results": {"notes": ["Aligned by the mean electrostatic potential, HSE06's valence-band top lies 0.38 eV below r²SCAN+rVV10's, and its conduction-band bottom 0.42 eV above r²SCAN+rVV10's, whose gap is 4.13 eV with the supercell's settings. Unless it is said below, a deep level stays put while those edges move, so its depth changes by that edge's shift.", "The formation energies and levels are from single points in our DFT code with r²SCAN+rVV10, at the same k-point, on the structures that VASP relaxed: the perfect cell's and the defect's at charges of +1, 0, −1 and −2, and also as the trapped hole distorts it. The elements' energies are our DFT code's too, as the chemical potentials are. The structures, the spins, the orbitals that decide which states count and the relaxation that follows a capture are VASP's. So are r²SCAN's own gap and band edges above, and the energy by which the perfect crystal traps a carrier, which therefore compares only roughly with the energies here.", "At the level (+1/0) the hole is localised on a single S (one with 1 C and 1 Cd neighbours). Its energy is taken from the orbital that it empties, in the distorted cell with that orbital filled, since r²SCAN would spread it out, and moves with the valence-band top from r²SCAN to HSE06.", "At a charge of 0, it has 1 C at 1.70 Å, where O had 1 C at 1.26 Å, and lies 0.5 Å off the site. At a charge of −1, with one unpaired electron and 47% of the atoms' spin on one C, it has 1 C at 1.72 Å, where O had 1 C at 1.26 Å, and lies 0.6 Å off the site. At a charge of +1 the defect has the localised hole. 69% of its orbital is on one S, with 15% on one O nearby. The S's bond to C, of 1.70 Å, lengthens by 0.01 Å, and its bond to Cd, of 2.57 Å, lengthens by 0.31 Å. The S moves 0.32 Å relative to those neighbours.", "By these energies the crystal can't form from H₂, N₂ and O₂ at 1000 K and 1 bar (−0.71 eV for H, −1.03 eV for N and −1.10 eV for O), so, of the growths that its competing phases allow, the one that needs the least of those gases is taken, whether or not it is the best. These energies put the crystal 179 meV per atom above its competing phases of other formulas, so it is taken as level with them, which narrows the chemical potentials' range or fixes them.", "At a charge of +1 the defect can capture an electron from the conduction-band bottom, which frees 3.83 eV. The atoms then move, by 4.1 amu^½ Å in mass-weighted distance, and give 0.77 eV to phonons, so the emission peaks at 3.05 eV. Of that relaxation, 0.25 eV is the correction for the cell's size, mostly for the ions' polarisation beyond it. The motion and its forces are only those within the cell. By the forces that set off that motion, the phonons' mean energy is 82 meV, and so the Huang–Rhys factor is 9.5. That makes the band 0.59 eV wide at half its height in the cold, and 0.62 eV at 300 K. The two states' parabolas cross 3.0 eV up, which is the classical barrier to capture without light. Any error in HSE06's gap passes into these energies. Stiff modes rule the phonons' mean energy, and far softer ones the atoms' motion, so that Huang–Rhys factor can't be trusted. The electron is taken from its band's edge, though by this method it first traps itself in this crystal, by 0.33 eV, which would lower the zero-phonon line by as much. In our tests in GaN, this method's emission peaks were 0.15 to 0.9 eV too low.", "At a charge of −1, but for the move of the conduction-band bottom to HSE06's, electrons are bound hardly more deeply than in the perfect crystal, if at all, and may lie on the host. So that charge isn't counted. By this method a hole also traps itself in the perfect crystal, by 0.65 eV, so no more than the rest of its depth binds it to the defect. Whether a charge more negative than 0 is stable isn't known, since that turns on an energy that this method can't give.", "These numbers aren't settled, and are only for information. With the Fermi level at the valence-band top, the formation energy came out at 6.42 eV at a charge of −1 and 12.84 eV at −2. Counted from the valence-band top, the runs put the level (0/−1) at 4.70 eV.", "No growth is in equilibrium with so unstable a crystal. Its own atoms' chemical potentials are on average 0.18 eV higher than those that are used, and one element's may be many times that, which would shift the formation energies, but not the levels. The supercell's shape and volume were held, and the strain around this S reaches its images, so the formation energies may be too high or too low.", "The remaining notes are on the crystal's structure and ground state.", "Its volume ends 7% smaller and its cell's b ends 7% shorter than in the measured structure from which it began. The calculation leaves out thermal and zero-point expansion."]}, "run_times": {"this_property": ["Our DFT code, r²SCAN single point (31 atoms, 30 k-points): 12 s on 4 vCPUs (AMD EPYC).", "Our DFT code, r²SCAN single point (31 atoms, 144 k-points): 13 s on 16 vCPUs (AMD EPYC).", "Our DFT code, r²SCAN single point with band energies, 2 runs (31 atoms, 30 k-points): 7 s (bands at 29 k-points) and 16 s (bands at 129 k-points) on 16 vCPUs (AMD EPYC).", "Our DFT code, HSE06 single point with band energies (31 atoms, 24 k-points, bands at 1 k-point): 2.2 min on 16 vCPUs (Intel Xeon).", "Our DFT code, r²SCAN single point with band energies (31 atoms, 72 k-points, bands at 4 k-points): 10 s on 16 vCPUs (Intel Xeon).", "Our DFT code, r²SCAN DFPT Γ-point phonons, permittivity and Born charges with their ground state (31 atoms, 30 k-points, further k-points of its own for the field's response): 81 s on 16 vCPUs (Intel Xeon).", "pydefect, finite-size charge corrections, 39 runs: 2 to 10 s each on 4 vCPUs (AMD EPYC), summing to 2.9 min.", "Our DFT code, r²SCAN+rVV10 single point, 6 runs (93 atoms, 1 k-point): from 36 s to 66 s (spin-polarised, charged cell) on 4 vCPUs (Intel Xeon), summing to 4.6 min.", "Our DFT code, r²SCAN+rVV10 single point with band energies, 2 runs (31 atoms, 72 k-points): 53 s (bands at 13 k-points) and 62 s (bands at 4 k-points) on 4 vCPUs (Intel Xeon).", "Its runs, timed or not, include those on the perfect crystal, and any on an element, but not those behind its hull of competing phases."]}}